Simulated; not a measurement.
{"formula": "Ta12O29", "space_group": "C2/m", "property": "surface energy and work function", "of": {"face": "(0 0 1)", "termination": "2 O, with O at 0.17 Å, 2 O at 0.37 Å and 3 Ta at 0.56 Å beneath it as cut"}, "method": {"name": "r²SCAN on a slab", "program": "dft", "known_error": "In our r²SCAN tests, work functions were 0.2 eV too low on average and up to 0.7 (37 faces of 16 crystals), and five elements' mean surface energies within 21% of measurement; compounds' are untested."}, "notes": ["The surface stress is rough: in our test on one face of a metal, it went from 0.8 to 1.9 N/m with the mesh and the thickness.", "The cut breaks 15.1 Ta–O (2.25 to 2.41 Å) bonds per nm², for the two new faces together.", "The slab is bare and stoichiometric. A learned potential (PET-OMat) chose its cut and starting positions, from which r²SCAN relaxed it. A reconstruction may have been missed, and no other thickness was tried.", "The values leave out spin–orbit coupling."], "structure": {"cell": {"a": 20.686, "b": 3.841, "c": 15.647, "beta": 113.09}, "sites": [["Ta", "4i", 0.0391, 0, 0.1318], ["Ta", "4i", 0.0677, 0, 0.6], ["Ta", "4i", 0.12, 0, 0.4034], ["Ta", "4i", 0.1452, 0, 0.8699], ["Ta", "4i", 0.2243, 0, 0.1344], ["Ta", "4i", 0.3037, 0, 0.4024], ["O", "2a", 0, 0, 0], ["O", "4i", 0.0316, 0, 0.4387], ["O", "4i", 0.0556, 0, 0.8648], ["O", "4i", 0.0766, 0, 0.2808], ["O", "4i", 0.1019, 0, 0.7246], ["O", "4i", 0.1383, 0, 0.1421], ["O", "4i", 0.1655, 0, 0.5709], ["O", "4i", 0.1894, 0, 0.0016], ["O", "4i", 0.2184, 0, 0.416], ["O", "4i", 0.249, 0, 0.8593], ["O", "4i", 0.2724, 0, 0.2768], ["O", "4i", 0.333, 0, 0.1385], ["O", "4i", 0.3667, 0, 0.5564], ["O", "4i", 0.4152, 0, 0.4156], ["O", "4i", 0.4557, 0, 0.854]], "relaxed_in": "r²SCAN", "starting_structure": "a guess, made by putting other elements into another crystal's structure, and relaxing or resizing it with learned potentials", "slab": {"atoms": 41, "thickness_A": 14.4, "surface_cell": {"a": 3.84, "b": 10.52, "gamma": 100.5}}}, "values": {"surface_energy_J_per_m2": 0.7, "work_function_eV": 2.46, "tensile_surface_stress_averaged_over_directions_N_per_m": 3.5, "outer_atoms_move_out_from_slab_middle_A": {"O": -0.12}}, "ground_state": {"method": "r²SCAN", "program": "dft", "energy_above_hull_meV_per_atom": 19, "magnetic_order": "none"}, "notes_on_the_results": {"notes": ["The remaining notes are on the crystal's structure and ground state.", "The ground state's Fermi level lies about 0.8 eV above a gap of about 2.5 eV, with 2 electrons between them for every 41 atoms."]}, "run_times": {"this_property": ["The learned potential PET-OMat, first guess at the structure, which DFT may not use (41 atoms): 12 s on 4 vCPUs (Intel Xeon).", "The learned potential PET-OMat, screening and relaxations of candidate slabs, 4 runs: from 2.0 min (at most 112 atoms, 1 face) to 15 min (at most 200 atoms, 7 faces) on 16 vCPUs (AMD EPYC), summing to 30 min.", "r²SCAN relaxation in a fixed cell, 3 runs (cell with vacuum): from 83 s (41 atoms, 40 k-points, 6 steps) to 3.4 min (82 atoms, 30 k-points, 12 steps) on 16 vCPUs (AMD EPYC), summing to 7.2 min.", "r²SCAN single point, 6 runs: from 57 s (41 atoms, 90 k-points, cell with vacuum) to 2.6 min (82 atoms, 60 k-points, cell with vacuum) on 16 vCPUs (AMD EPYC), summing to 12 min.", "Together these used 13 vCPU-hours.", "These runs were for 3 cuts of its faces together."]}}